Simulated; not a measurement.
{"material": "amorphous SiO₂/largely crystalline HfO₂ with an oxide layer of 75% Sr and 25% V", "family": "dipole layers between amorphous silica and largely crystalline hafnia", "design": {"dopant": "V", "codopant": "Sr", "share": 75}, "added_cations_1e14_per_cm2": {"Sr": 5.44, "V": 1.81}, "method": "Learned potentials made this structure. NEP89 quenched the two films, and PET-MAD relaxed them, and then, with every mass set to 25 u, melted the middle of the stack at 5000 K, held it at 3200 K for 4.5 ps, cooled it to 1400 K in 9 ps and then to 100 K, and relaxed it. r²SCAN at 500 eV (PAW, Γ point, dipole correction) then relaxed it for up to 12 steps, towards 0.12 eV/Å. Atoms tagged 0 stayed where the potentials put them, and those tagged 2 moved as one body. The undoped stacks' and crystalline oxides' values were calculated beforehand in the DFT code, with the same PAW files. A threshold shift is the vacuum step of a blank, which is the same stack with a layer of HfO₂, less this stack's.", "check_against_measurements": "This method missed its check: for six elements, differences between mean shifts were 0.32 V off, where 0.25 was allowed and predicting no change gives 0.44. That supports a large change's direction, and not its size. The other quantities are unchecked. Measured with Sr alone, in other stacks: the most negative of five caps of unknown dose (Kirsch et al., Applied Physics Letters, 2008), whose shifts were 0.25 to 0.6 V in size (Sivasubramani et al., VLSI Symposium 2007). No measured shift was compared for V.", "limits": "There is no silicon channel, gate metal or fixed charge, and the layer was put at the interface by hand. The potentials have no explicit long-range electrostatics. PET-MAD's energies favour large dipoles more than r²SCAN's do, so it probably exaggerates differences between layers. The slab's free faces can set its gap. The melt's height is fixed by an assumed volume for each oxide, which the added thickness mostly repeats.", "note": "This is one small glass. Its step scatters from glass to glass by 0.6 to 1.2 V, depending on the layer, so only the mean of many is a prediction. A state's shares are as the DFT code divides it among the atoms, and another division would give other shares.", "zero_of_the_shifts": "The blank only adds HfO₂ to HfO₂, which should shift nothing, yet its vacuum step lies 0.26 ± 0.05 V from that of the stack with no layer, for an unknown cause. So the zero of these shifts is unsure by about that much, and those from the blank were mostly more negative than the measured ones.", "threshold_shift_of_all_cells_V": {"mean": -0.966, "standard_error": 0.083, "cells": 128, "mean_from_the_stack_with_no_layer": -0.702}, "r2SCAN": {"vacuum_step_hafnia_less_silica_eV": -0.532, "slab_gap_eV": 2.684, "highest_filled_state_shares": {"O": 0.95, "Si": 0.03, "Hf": 0.0, "Sr": 0.02, "V": 0.01}, "lowest_empty_state_shares": {"O": 0.26, "Si": 0.0, "Hf": 0.02, "Sr": 0.01, "V": 0.71}, "threshold_shift_V": -1.309, "largest_force_left_eV_per_angstrom": 0.099, "dopants": {"Sr": {"effective_coordination_number": 5.16, "oxygen_bond_angstrom": 2.509, "share_of_its_oxygens_on_Si": 0.42, "share_of_its_oxygens_on_Hf": 0.54}, "V": {"effective_coordination_number": 3.81, "oxygen_bond_angstrom": 1.721, "share_of_its_oxygens_on_Si": 0.11, "share_of_its_oxygens_on_Hf": 0.56}}, "Si_O_Si_bridges": 43, "oxygens_on_one_Si": 9, "O_O_bonds": 0}, "structure_from_the_learned_potentials": {"cell_angstrom": [10.5, 10.5, 30.0], "elements": "O Si O Si O O Si Si O Si O Si O O O O Si O O O O Si Si O O O Si O O O O O Si O O O O Si O O O O Si O O Si Si Si O O O Si O O Si O O O O O O Si Si O O O O O Si Si Si Si O Hf O O Hf O O O Hf Hf O O O Hf O Hf O Hf O O Hf O O O O Hf O O O O O Hf Hf O O Hf Hf O O Hf Hf O Hf O O Hf O O O O O O O O Hf O Hf O Hf O O O O O O Hf O O O Hf Hf Hf O O O O Sr Sr Sr Sr V Sr O Sr O O O V O O O", "tags": "0011100001111100010101111001100101010111011010111111001101100000000000111122222221121211112122221211111121212222222221211112222111221212111121111111111111111111111", "positions_angstrom": [[10.264, 2.8, 5.724], [2.263, 7.018, 7.269], [4.402, 7.359, 10.848], [7.524, 0.412, 13.775], [2.316, 5.979, 11.266], [3.798, 2.827, 8.514], [10.419, 5.594, 7.764], [8.931, 3.667, 6.233], [3.517, 6.931, 6.266], [4.619, 4.817, 13.88], [5.2, 1.68, 10.277], [3.653, 2.163, 9.997], [9.141, 4.84, 13.279], [5.352, 9.842, 11.207], [2.628, 7.058, 8.849], [5.298, 7.05, 8.09], [6.586, 6.3, 8.682], [8.598, 0.97, 12.622], [7.691, 7.498, 8.747], [6.746, 7.485, 12.201], [1.378, 5.684, 7.086], [9.031, 0.926, 11.033], [6.449, 8.078, 13.717], [9.229, 2.351, 10.219], [0.014, 0.162, 10.989], [4.754, 1.205, 6.572], [3.985, 2.627, 6.909], [7.681, 0.308, 10.288], [5.998, 0.735, 13.283], [5.816, 10.239, 8.543], [1.142, 0.468, 6.355], [4.174, 5.916, 14.989], [9.658, 3.0, 8.795], [7.655, 9.237, 13.889], [2.437, 2.69, 6.361], [0.926, 3.978, 12.184], [10.167, 6.987, 8.541], [5.66, 6.528, 11.45], [3.162, 3.433, 10.844], [7.179, 7.477, 17.14], [7.506, 3.908, 5.447], [2.069, 8.753, 10.832], [6.039, 0.28, 10.079], [3.308, 9.922, 7.665], [0.14, 3.216, 14.614], [5.055, 7.336, 6.502], [1.465, 10.222, 10.294], [9.07, 7.507, 9.559], [6.412, 5.801, 10.193], [7.688, 1.096, 15.207], [9.373, 7.879, 11.0], [2.444, 4.439, 11.88], [1.452, 8.335, 6.761], [1.031, 9.946, 8.761], [2.825, 7.311, 10.455], [2.591, 0.918, 10.218], [5.306, 8.948, 6.279], [3.228, 4.21, 13.289], [5.256, 5.405, 12.493], [5.923, 6.235, 5.637], [10.247, 4.506, 8.947], [1.723, 9.815, 7.34], [6.281, 4.722, 6.208], [6.855, 5.044, 7.698], [4.933, 3.802, 6.28], [8.547, 2.899, 7.616], [9.44, 5.187, 6.543], [0.447, 2.175, 8.21], [0.943, 2.064, 6.64], [4.836, 10.209, 7.237], [4.818, 10.214, 12.725], [0.194, 4.508, 13.553], [4.292, 7.175, 17.249], [9.308, 6.805, 20.447], [0.632, 6.445, 24.49], [0.626, 8.887, 24.551], [9.381, 2.499, 24.128], [2.377, 6.494, 22.531], [4.127, 6.444, 24.488], [2.378, 1.247, 22.547], [2.377, 7.74, 24.12], [4.297, 4.218, 19.21], [3.615, 2.382, 19.49], [9.378, 9.219, 22.738], [7.697, 7.894, 20.626], [5.88, 2.499, 24.129], [4.195, 0.18, 20.934], [5.828, 1.17, 20.118], [8.994, 2.943, 19.383], [2.32, 6.464, 20.465], [5.875, 6.498, 22.53], [0.443, 0.811, 16.024], [0.631, 5.082, 23.013], [2.378, 3.965, 22.731], [7.629, 8.887, 24.553], [0.629, 3.644, 24.547], [7.629, 0.469, 20.772], [9.378, 7.743, 24.121], [6.031, 3.233, 19.966], [0.524, 5.252, 20.888], [9.401, 5.483, 18.778], [0.833, 2.414, 20.27], [2.357, 10.277, 18.911], [0.397, 4.005, 19.205], [4.128, 10.334, 23.029], [0.69, 7.77, 20.318], [9.381, 6.495, 22.534], [0.616, 9.171, 18.85], [7.63, 10.335, 23.031], [5.88, 3.97, 22.734], [7.63, 1.202, 24.506], [2.379, 2.497, 24.129], [0.628, 10.334, 23.03], [9.382, 3.965, 22.729], [7.632, 5.081, 23.01], [0.632, 1.2, 24.506], [4.127, 8.885, 24.549], [9.495, 1.188, 20.337], [4.13, 1.199, 24.504], [2.273, 5.086, 18.909], [6.216, 1.194, 18.243], [0.606, 10.443, 20.885], [9.688, 0.102, 18.688], [5.88, 9.223, 22.741], [7.632, 3.644, 24.544], [5.879, 1.251, 22.547], [5.878, 7.741, 24.12], [9.544, 6.759, 15.971], [5.653, 6.011, 16.461], [1.773, 8.3, 17.448], [4.128, 5.081, 23.012], [2.378, 9.22, 22.738], [7.935, 5.225, 20.886], [9.38, 1.246, 22.548], [4.245, 10.114, 16.606], [7.627, 6.447, 24.484], [5.684, 9.037, 19.11], [2.426, 1.069, 20.414], [4.78, 4.294, 17.302], [6.66, 6.895, 14.749], [4.128, 3.642, 24.545], [7.503, 4.348, 19.171], [3.855, 8.941, 18.087], [5.786, 7.44, 20.337], [3.679, 7.807, 20.047], [3.363, 0.214, 13.006], [0.905, 5.813, 14.168], [5.942, 5.841, 19.144], [2.114, 6.02, 16.341], [2.455, 10.08, 15.081], [5.053, 1.931, 16.187], [7.581, 9.909, 17.538], [1.013, 2.353, 15.916], [9.399, 7.192, 13.393], [2.631, 2.156, 15.601], [8.058, 3.57, 14.956], [3.981, 5.278, 20.932], [7.585, 4.974, 17.118], [0.751, 3.415, 17.314], [8.655, 6.657, 17.329], [9.41, 7.904, 18.433], [5.022, 8.835, 13.654], [5.688, 3.891, 14.653]]}, "structure_after_r2SCAN": {"cell_angstrom": [10.5, 10.5, 30.0], "elements": "O Si O Si O O Si Si O Si O Si O O O O Si O O O O Si Si O O O Si O O O O O Si O O O O Si O O O O Si O O Si Si Si O O O Si O O Si O O O O O O Si Si O O O O O Si Si Si Si O Hf O O Hf O O O Hf Hf O O O Hf O Hf O Hf O O Hf O O O O Hf O O O O O Hf Hf O O Hf Hf O O Hf Hf O Hf O O Hf O O O O O O O O Hf O Hf O Hf O O O O O O Hf O O O Hf Hf Hf O O O O Sr Sr Sr Sr V Sr O Sr O O O V O O O", "tags": "0011100001111100010101111001100101010111011010111111001101100000000000111122222221121211112122221211111121212222222221211112222111221212111121111111111111111111111", "positions_angstrom": [[10.264, 2.8, 5.724], [2.263, 7.018, 7.269], [4.431, 7.479, 10.763], [7.522, 0.617, 13.713], [2.353, 6.062, 11.23], [3.798, 2.827, 8.514], [10.419, 5.594, 7.764], [8.931, 3.667, 6.233], [3.517, 6.931, 6.266], [4.621, 5.006, 13.847], [5.233, 1.744, 10.248], [3.675, 2.212, 10.013], [9.129, 5.097, 13.084], [5.329, 9.924, 11.179], [2.628, 7.058, 8.849], [5.298, 7.05, 8.09], [6.586, 6.3, 8.682], [8.639, 1.116, 12.582], [7.691, 7.498, 8.747], [6.78, 7.667, 12.075], [1.378, 5.684, 7.086], [9.04, 0.976, 11.009], [6.497, 8.279, 13.586], [9.218, 2.398, 10.213], [0.04, 0.246, 10.972], [4.754, 1.205, 6.572], [3.985, 2.627, 6.909], [7.691, 0.346, 10.273], [6.016, 0.903, 13.172], [5.816, 10.239, 8.543], [1.142, 0.468, 6.355], [4.258, 6.132, 14.956], [9.658, 3.0, 8.795], [7.68, 9.443, 13.78], [2.437, 2.69, 6.361], [0.937, 4.085, 12.122], [10.167, 6.987, 8.541], [5.682, 6.671, 11.394], [3.206, 3.491, 10.864], [7.295, 8.169, 16.804], [7.506, 3.908, 5.447], [2.093, 8.82, 10.818], [6.05, 0.332, 10.062], [3.308, 9.922, 7.665], [0.059, 3.54, 14.552], [5.055, 7.336, 6.502], [1.481, 10.279, 10.28], [9.084, 7.613, 9.504], [6.41, 5.83, 10.195], [7.725, 1.353, 15.111], [9.418, 8.143, 10.886], [2.466, 4.538, 11.852], [1.452, 8.335, 6.761], [1.031, 9.946, 8.761], [2.849, 7.388, 10.43], [2.6, 0.975, 10.184], [5.306, 8.948, 6.279], [3.212, 4.421, 13.278], [5.247, 5.614, 12.474], [5.923, 6.235, 5.637], [10.247, 4.506, 8.947], [1.723, 9.815, 7.34], [6.281, 4.722, 6.208], [6.855, 5.044, 7.698], [4.933, 3.802, 6.28], [8.547, 2.899, 7.616], [9.44, 5.187, 6.543], [0.447, 2.175, 8.21], [0.943, 2.064, 6.64], [4.836, 10.209, 7.237], [4.822, 10.371, 12.688], [0.169, 4.757, 13.403], [4.271, 7.788, 17.001], [9.368, 7.656, 20.242], [0.739, 7.329, 24.302], [0.734, 9.77, 24.363], [9.489, 3.383, 23.94], [2.485, 7.378, 22.343], [4.234, 7.328, 24.3], [2.486, 2.13, 22.359], [2.485, 8.624, 23.932], [4.386, 4.988, 19.069], [3.766, 3.141, 19.363], [9.485, 10.103, 22.55], [7.743, 8.706, 20.373], [5.988, 3.382, 23.941], [4.313, 0.958, 20.747], [5.914, 2.063, 20.04], [9.107, 3.75, 19.215], [2.4, 7.283, 20.281], [5.982, 7.382, 22.342], [0.49, 1.452, 16.283], [0.738, 5.965, 22.825], [2.486, 4.848, 22.543], [7.737, 9.771, 24.365], [0.736, 4.527, 24.359], [7.724, 1.304, 20.648], [9.486, 8.626, 23.933], [6.144, 4.085, 19.864], [0.619, 6.085, 20.7], [9.484, 6.296, 18.602], [0.974, 3.191, 20.006], [2.462, 11.01, 18.695], [0.489, 4.818, 19.05], [4.236, 11.217, 22.841], [0.784, 8.579, 20.012], [9.489, 7.378, 22.346], [0.692, 9.974, 18.547], [7.737, 11.218, 22.843], [5.988, 4.853, 22.546], [7.737, 2.085, 24.318], [2.487, 3.38, 23.941], [0.736, 11.217, 22.842], [9.49, 4.848, 22.541], [7.74, 5.965, 22.822], [0.74, 2.083, 24.318], [4.234, 9.769, 24.361], [9.593, 1.986, 20.161], [4.237, 2.083, 24.316], [2.397, 5.854, 18.761], [6.327, 1.912, 18.186], [0.715, 11.27, 20.713], [9.705, 0.85, 18.571], [5.987, 10.107, 22.553], [7.74, 4.528, 24.356], [5.987, 2.134, 22.359], [5.985, 8.625, 23.932], [9.751, 7.437, 15.773], [5.731, 6.619, 16.397], [1.798, 9.073, 17.127], [4.236, 5.964, 22.824], [2.485, 10.103, 22.55], [7.996, 6.085, 20.684], [9.487, 2.129, 22.36], [4.278, 10.72, 16.356], [7.734, 7.33, 24.296], [5.751, 9.59, 18.767], [2.527, 1.801, 20.215], [5.011, 4.857, 17.222], [6.736, 7.076, 14.595], [4.236, 4.526, 24.357], [7.613, 5.128, 18.988], [3.915, 9.575, 17.851], [5.837, 8.135, 20.114], [3.729, 8.631, 19.848], [3.365, 0.389, 12.916], [0.888, 6.076, 13.971], [6.03, 6.609, 18.823], [2.108, 6.656, 16.08], [2.348, 10.712, 15.025], [4.991, 2.486, 16.248], [7.631, 10.56, 17.441], [1.022, 2.974, 15.936], [9.419, 7.451, 13.245], [2.607, 2.746, 15.521], [7.993, 3.905, 14.799], [4.173, 6.2, 20.728], [7.73, 5.665, 16.943], [0.864, 4.273, 17.135], [8.772, 7.382, 17.083], [9.466, 8.686, 18.145], [5.057, 8.995, 13.599], [5.662, 3.97, 14.466]]}, "run_times": ["melt and quench of 2 cells with the learned potential PET-MAD, 64 runs (163 atoms): 2,560 to 5,248 s each on 4 vCPUs (AMD EPYC, Intel Xeon).", "r²SCAN relaxation, 128 runs (163 atoms): 107 to 1,574 s each on 16 vCPUs (AMD EPYC, Intel Xeon).", "HSE06 single point, 4 runs (163 atoms): 439 to 1,027 s each on 16 vCPUs (AMD EPYC, Intel Xeon)."]}